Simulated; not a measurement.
{"formula": "AlTaO4", "space_group": "I4_1md", "property": "point defect", "of": {"defect": "Al on Ta's site"}, "method": {"name": "HSE06 supercell at one k-point, with the atoms held where r²SCAN left them after a search in PBEsol, and corrected for its size", "program": "VASP 6.6.1, with our DFT code for the band gap and the permittivities, and pydefect 0.10.1 for the correction", "known_error": "This sort of defect wasn't checked systematically, but donors' levels deeper than 0.1 eV were 0.3 eV from measured ones on average, and anion vacancies' 0.5 eV; it binds localised holes less deeply than our study in r²SCAN, by up to 2 eV in the widest gaps."}, "notes": ["Charges from 0 to −2 were calculated, in a supercell of 96 atoms whose images lie 10.9 Å apart. There, at one mean-value k-point, away from Γ, VASP relaxed ten defect structures with PBEsol, and then, with r²SCAN, the best at each charge that the defect held. A relaxation stops, often at its first step in the second functional, once it is predicted to gain under 4 meV more in the first or 8 meV in the second, and that gain is counted. One that runs out of steps may have up to 50 meV left. The size correction (after Kumagai and Oba) uses a static permittivity of 18 to 35 by axis.", "This Al has no valence electron left to give once the defect's charge is −2, so at 0 the further holes are on the host's atoms. Only the nearest neighbours are listed, so longer bonds may be left out.", "In such a compound of Ta, HSE06's gap may be too wide as well as too narrow, and the levels' depths err with it.", "The remaining notes are on the crystal's structure and ground state.", "In a wide-gap oxide of Ti, V, Nb, Ta, Mo or W, the gap in r²SCAN is typically 0 to 15% below the measured edge of absorption, by our tests."], "caution": "Some of these results are doubtful; see the notes after them.", "values": {"host_band_gap_eV": 4.28, "stable_charges": [0, -1, -2], "further_charges_may_be_stable": true, "transition_levels": [{"charges": "0/-1", "above_valence_band_eV": null, "below_conduction_band_eV": null}, {"charges": "-1/-2", "above_valence_band_eV": 1.11, "below_conduction_band_eV": 3.16}]}, "structure": {"cell": {"a": 6.468, "c": 5.914}, "sites": [["Al", "4a", 0, 0, 0], ["Ta", "4a", 0, 0, 0.4895], ["O", "8b", 0, 0.1941, 0.7623], ["O", "8b", 0, 0.1997, 0.2486]], "relaxed_in": "r²SCAN", "starting_structure": "a calculated one from the Alexandria database"}, "ground_state": {"method": "r²SCAN", "program": "our DFT code", "energy_above_hull_meV_per_atom": 42, "magnetic_order": "none"}, "notes_on_the_results": {"notes": ["VASP then ran HSE06 on three of the defect's structures and on the perfect cell, with the atoms held. Those are the states that were stable in r²SCAN or might become so, and the hybrid hasn't tested any other charge. The valence-band top is the perfect cell's highest level, moved by r²SCAN's step from its k-point to the true top, and the gap of 4.3 eV is HSE06's by our DFT code. These values leave out spin–orbit coupling, which narrows the ground state's gap by 0.03 eV.", "A carrier that is widely spread in r²SCAN isn't shown to be localised in the hybrid. In so small a cell its exchange with itself and the size correction then make its level too deep, so that isn't settled. In our tests such acceptors came out 0.15 to 0.35 eV deeper than measured.", "As the Fermi level rises through the gap, the defect's charge goes from 0 to −1, then −2. (0/−1) isn't settled, and came out 0.39 eV above the valence-band top and 3.88 eV below the conduction-band bottom. (−1/−2) lies 1.11 eV above the valence-band top and 3.16 eV below the conduction-band bottom. No positive state was found to be stable in the gap.", "Counting from the valence-band top, the study from r²SCAN's energies, in the same gap, has (0/−1) not settled; (−1/−2) at 1.72 eV. That study's energy at a charge of −1 isn't plain r²SCAN's, whose self-interaction tends to spread a carrier. The trapped hole's energy is taken from its orbital, as calculated in the same structure without that carrier.", "At a charge of −2, it has 6 O at 1.89 to 1.98 Å, where Ta had 6 O at 1.92 to 2.04 Å. At a charge of −1, with one unpaired electron and 79% of the atoms' spin on one O, it has 6 O at 1.87 to 2.00 Å, where Ta had 6 O at 1.92 to 2.04 Å. At a charge of 0, it has 6 O at 1.82 to 1.94 Å, where Ta had 6 O at 1.92 to 2.04 Å, and lies 0.3 Å off the site.", "With self-interaction taken out, the study in r²SCAN traps a hole 1.72 eV from the valence-band top, at a charge of −1. Methods can differ by half an eV or more on such a carrier, even on one structure.", "No run was made at a positive charge, since the search stops where PBEsol shows no level of the defect's own for more holes, so such a state isn't ruled out.", "The remaining notes are on the crystal's structure and ground state.", "The crystal lies 42 meV per atom above another structure of this formula, a measured one (COD 9004254) in space group Pbcn."]}, "run_times": {"this_property": ["Our DFT code, r²SCAN single point (12 atoms, 72 k-points): 15 s on 4 vCPUs (Intel Xeon).", "Our DFT code, HSE06 single point (12 atoms, 45 k-points): 11 s on 16 vCPUs (AMD EPYC).", "Our DFT code, r²SCAN single point with band energies (12 atoms, 192 k-points, bands at 4 k-points): 7 s on 4 vCPUs (Intel Xeon).", "Our DFT code, r²SCAN DFPT Γ-point phonons, permittivity and Born charges with their ground state (12 atoms, 72 k-points, further k-points of its own for the field's response): 22 s on 16 vCPUs (AMD EPYC).", "pydefect, finite-size charge corrections, 17 runs: 2 to 4 s each on 4 vCPUs, summing to 43 s.", "Its runs, timed or not, include those on the perfect crystal, and the semilocal search for the defect's structures."]}}